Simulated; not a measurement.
{"formula": "MnNiCuGa", "space_group": "F-43m", "property": "magnetic moments under pressure", "method": {"name": "r²SCAN, from cells of slightly less and more volume with the shape and atoms relaxed, at 0 K", "program": "dft", "known_error": "In our tests of r²SCAN on three strongly magnetic metals, the net moment's fall with pressure was within 12% of the measured one in two of them, but three times too small in YFe₂, and in 29 crystals whose d ln m/d ln V was 1 or more, another meta-GGA found no magnetic order in half, and typically differed by a factor of two in the rest."}, "notes": ["The remaining notes are on the crystal's structure and ground state.", "r²SCAN can give a metal moments that are too large, or that the real one lacks, and can choose the wrong order."], "values": {"log_moment_slope_with_log_volume": 0.48, "hydrostatic_bulk_modulus_GPa": 146}, "structure": {"cell": {"a": 5.835}, "sites": [["Mn", "4a", 0, 0, 0], ["Ni", "4c", 0.25, 0.25, 0.25], ["Cu", "4d", 0.75, 0.75, 0.75], ["Ga", "4b", 0.5, 0.5, 0.5]], "relaxed_in": "r²SCAN", "starting_structure": "a calculated one from the Open Quantum Materials Database"}, "ground_state": {"method": "r²SCAN", "program": "dft", "energy_above_hull_meV_per_atom": 41, "magnetic_order": "ferromagnetic"}, "notes_on_the_results": {"notes": ["With 2% less and more volume (steps of 0.02 in ln V), and the shape and atoms relaxed, in the same magnetic order, the pressure changes by +3.06 and −2.79 GPa, which is a bulk modulus of 146 GPa.", "The integral of the spin density's size, which is 1.15 μB per atom, changes by −1.00% when squeezed and by +0.92% when stretched, so d ln m/d ln V is 0.48. The net moment changes by −0.046 and +0.042 μB per formula unit."]}, "run_times": {"this_property": ["r²SCAN relaxation in a fixed cell, 3 runs (4 atoms, 16×16×16 k-mesh, spin-polarised, 1 step): 12 to 14 s each on 16 vCPUs (Intel Xeon), summing to 39 s."]}}